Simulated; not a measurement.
{"material": "amorphous Si₆₆Na₃₄ oxide", "nominal_atomic_percent": {"Na": 13.65, "O": 59.84, "Si": 26.51}, "how_its_cells_were_made": "The learned potential PET-MAD-S 1.6 cooled 6 melts of about 102 atoms (starting temperature 3700 to 4400 K) at 80 to 96 K/ps, with its pressure corrected to DFT's, to 45% of their starting temperature, and then to 300 K in a few ps. VASP, in r²SCAN+rVV10 without spin, then relaxed each glass's atoms and volume at 0 K. Springs kept the hot anions from pairing. So fast a quench leaves more disorder than a real glass has, and the composition may really crystallise or unmix.", "cell": "Number 3 of 6. One cell's values scatter about the glass's.", "atoms_in_the_cell": {"Na": 14, "O": 61, "Si": 27}, "structure": {"method": "A learned potential's quench, last relaxed in r²SCAN+rVV10 by our DFT code.", "cubic_cell_side_angstrom": 11.496, "positions_angstrom": {"Na": [[9.67, 2.46, 4.76], [6.81, 1.54, 11.19], [8.78, 6.21, 6.31], [3.25, 7.54, 11.04], [0.58, 9.32, 10.71], [8.36, 2.3, 7.72], [2.19, 8.53, 5.08], [0.67, 3.21, 2.29], [10.62, 6.05, 9.49], [8.88, 9.18, 8.37], [7.92, 6.24, 3.39], [4.46, 4.14, 1.77], [2.71, 0.63, 10.49], [1.58, 6.46, 1.89]], "O": [[2.43, 4.21, 2.87], [6.49, 4.81, 11.28], [2.0, 8.82, 0.98], [4.53, 9.56, 7.02], [6.24, 2.6, 1.54], [8.07, 11.27, 1.16], [3.68, 10.8, 1.96], [4.48, 7.13, 6.22], [6.42, 5.38, 8.73], [8.5, 10.14, 10.22], [6.22, 7.9, 8.12], [8.67, 6.88, 8.44], [6.44, 5.46, 5.69], [5.44, 6.82, 3.76], [8.09, 1.49, 3.17], [1.44, 10.26, 3.22], [11.03, 10.69, 4.93], [2.22, 2.63, 9.35], [5.53, 0.31, 6.21], [5.96, 2.84, 6.02], [5.29, 8.84, 2.23], [1.23, 1.17, 4.51], [9.11, 1.2, 10.78], [4.55, 3.84, 9.86], [1.56, 8.88, 7.38], [3.46, 1.82, 5.62], [10.55, 10.81, 0.35], [11.39, 1.88, 0.35], [8.83, 5.92, 0.45], [8.42, 10.36, 3.68], [8.97, 9.95, 6.25], [6.7, 6.77, 1.59], [4.41, 1.98, 8.0], [0.59, 4.27, 8.0], [1.52, 11.44, 0.87], [4.03, 4.88, 4.86], [8.77, 3.66, 1.88], [3.57, 7.69, 8.62], [6.09, 11.29, 2.86], [6.61, 9.51, 5.38], [3.17, 4.32, 7.6], [8.47, 3.87, 6.01], [1.7, 6.45, 7.16], [9.86, 3.81, 10.93], [9.67, 1.05, 6.38], [11.05, 2.18, 9.24], [4.09, 6.52, 1.36], [1.12, 7.38, 9.64], [8.57, 7.82, 4.71], [2.07, 11.18, 6.53], [11.12, 10.61, 7.54], [11.15, 0.62, 2.62], [1.55, 4.43, 5.45], [1.13, 1.98, 7.04], [1.64, 10.79, 9.25], [7.01, 2.86, 9.45], [11.08, 4.98, 1.52], [4.31, 10.15, 4.43], [7.02, 7.24, 10.49], [2.18, 6.63, 4.05], [7.03, 3.85, 3.77]], "Si": [[2.5, 5.08, 4.19], [7.44, 2.88, 2.5], [5.26, 10.28, 5.76], [2.19, 10.17, 1.74], [0.83, 2.72, 8.43], [10.17, 11.07, 6.29], [8.18, 9.32, 4.95], [1.24, 10.44, 7.77], [2.01, 1.19, 5.94], [6.2, 4.15, 9.79], [7.7, 11.45, 2.73], [1.76, 4.87, 6.97], [7.16, 6.82, 8.91], [4.88, 10.24, 2.88], [5.22, 7.21, 2.19], [9.7, 4.61, 0.9], [11.49, 0.42, 1.05], [0.46, 11.39, 3.85], [4.86, 1.76, 6.44], [5.05, 6.08, 5.13], [10.3, 2.29, 10.68], [4.73, 8.03, 7.53], [1.93, 7.59, 8.3], [3.63, 3.23, 8.7], [7.24, 6.19, 0.19], [9.0, 11.1, 11.31], [7.01, 3.94, 5.42]]}}, "density": {"method": "The volume that VASP's r²SCAN+rVV10 gave after the learned potential's quench.", "known_error": "It was 4% from the measured density (root mean square) in 45 oxide glasses and dense films.", "g_per_cm3": 2.25}, "thermal_conductivity": {"method": "Calculated by the harmonic theory of Allen and Feldman, in r²SCAN+rVV10 without spin, by our plane-wave PAW DFT code. That relaxed the cell's atoms again at its volume, to 0.003 eV/Å, and found its force constants by perturbation theory, at 500 eV and Γ. They were interpolated to 4×4×4 wavevectors, with the long-ranged forces of the Born charges. A mode's diffusivity sums its couplings to the others by the heat flux, and we gave that sum's delta function a Gaussian's standard deviation of 1.3 meV, which is four spacings of the lower half of the modes. The modes have Bose–Einstein statistics, and the structure is frozen at every temperature. Anharmonicity, the long free paths of sound waves, any electrons' heat and a film's interfaces are left out.", "known_error": "It usually reads low, and it failed its check on films. For about 55 bulk oxide glasses at room temperature, it gave a median 0.8 of the measured value, and 0.65 to 1.1 for eight in ten. About a quarter of those were measured as diffusivities, which we multiplied by our own heat capacities. For 19 oxide and nitride films the median was 0.8 too, but that range was 0.5 to 1.6, and it predicted the changes between one laboratory's films no better than assuming none. In–Zn and In–Ga–Zn oxides read 0.45 to 0.75, and no oxide of Hf or Zr could be checked. Other temperatures are nearly unchecked, and the cold values can be much lower still, as Si₃N₄'s was at 100 K.", "at_300_k_w_per_m_k": 0.758, "along_x_y_and_z_at_300_k_w_per_m_k": [0.697, 0.77, 0.806], "by_temperature_w_per_m_k": {"100 K": 0.416, "150 K": 0.552, "200 K": 0.644, "250 K": 0.709, "300 K": 0.758, "400 K": 0.826, "500 K": 0.87, "600 K": 0.899}}, "dielectric_response": {"method": "Perturbation theory in r²SCAN+rVV10 by our DFT code, on a shifted 2×2×2 mesh, with the ions' part from the harmonic modes at Γ. One soft mode can dominate that part in a cell.", "known_error": "These weren't themselves checked against measurements. In 356 oxide cells both constants were a median 2% above those of a method in VASP, whose static constant erred by about 25% against measured oxides. That one was 1.6 to 1.8 times too high for five of nine films with much La or Zr, and only 0.4 to 0.6 of the four highest measured constants, those of Nb₂O₅, SrTa₂O₆, LaLuO₃ and a bismuth borate.", "electronic_dielectric_constant": 2.15, "static_dielectric_constant": 5.52, "mean_born_charges_e": {"Na": 1.06, "O": -1.58, "Si": 3.02}}, "run_times": ["r²SCAN+rVV10 relaxation, perturbation theory with a field and Allen–Feldman sums in our DFT code (102 atoms): 614 s on 16 vCPUs (AMD EPYC)."]}